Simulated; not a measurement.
{"formula": "YCrF7", "space_group": "P2_1/c", "property": "orbital make-up of the electronic states", "method": {"name": "r²SCAN+U (U = 1 eV on Cr), with Löwdin's projections of the states", "program": "our DFT code", "known_error": "In our tests on eleven compounds of Cr to Ni, VASP's U, which acts on other orbitals than our DFT code's, gave the d states 1 to 9 points more of the valence edge, in one made the lowest empty state another band's, and moved the d states' centre up by up to 0.4 eV and the anion's p down by up to 0.6 in the five where those were compared, while another choice of orbitals often changes a share by 10 to 60% of itself."}, "notes": ["Our DFT code projects the states on free atoms' orbitals, made orthogonal by Löwdin's method, and our own script averages over energy, so counts and shares are approximate.", "A shell's centre is the mean energy of the middle 80% of its filled states, over all its element's atoms, and its marks are the means around their 10% and 90% points. Its count includes its share of the bonds, so a formally empty shell has one too.", "What a shell has below the lowest energy that is counted, as in the 2s bands of N, O and F, is left out, so its count can be short.", "Energies are from the valence-band top, and states are counted down to −12 eV. A shell may have gaps between its marks, so its centre is a mean and needn't be a level. Weight in a distant band can pull a mark far out, and the centre too.", "The U lowers the filled states of the shell that it acts on and raises the empty ones, so these figures depend on its size.", "The shares of the highest filled and the lowest empty state are means over any states that are degenerate with them. Those within 0.3 eV can differ, since a flatter band nearby can outweigh that state.", "The rest of the states lies in shells that aren't named, such as most elements' outer s, or in no orbital, as between the atoms. Most metals' empty p shells aren't projected on, so their neighbours' counts and shares take in part of that weight.", "The d shell of Y is wide enough to take in part of the neighbours' states, so its weight in the filled states can be too high.", "The remaining notes are on the crystal's structure and ground state.", "In our tests on five chlorides and bromides, the gap in r²SCAN with a U was up to 1.5 eV too narrow. We have tested no fluoride, whose gap may be several eV too narrow.", "r²SCAN+U can choose the wrong magnetic order, or give one to a crystal that really has none."], "caution": "The crystal's structure or ground state is in some doubt; see the notes after the results.", "structure": {"cell": {"a": 8.657, "b": 5.402, "c": 11.533, "beta": 117.31}, "sites": [["Y", "4e", 0.1904, 0.2336, 0.2652], ["Cr", "4e", 0.2744, 0.7431, 0.0435], ["F", "4e", 0.0293, 0.597, 0.7255], ["F", "4e", 0.0414, 0.7405, 0.9534], ["F", "4e", 0.2569, 0.5538, 0.168], ["F", "4e", 0.2704, 0.0248, 0.1347], ["F", "4e", 0.2843, 0.0448, 0.4573], ["F", "4e", 0.2918, 0.5673, 0.4218], ["F", "4e", 0.4916, 0.2364, 0.3617]], "relaxed_in": "r²SCAN+U (U = 1 eV on Cr)", "starting_structure": "a guess, made by putting other elements into another crystal's structure, and relaxing or resizing it with learned potentials"}, "values": {"filled_shells": {"Y 4d": {"electrons_per_atom": 0.9, "centre_eV": -3.54, "lower_mark_eV": -5.1, "upper_mark_eV": -2.0}, "Cr 3d": {"electrons_per_atom": 3.6, "centre_eV": -3.34, "lower_mark_eV": -5.3, "upper_mark_eV": -0.1}, "F 2p": {"electrons_per_atom": 5.5, "centre_eV": -2.9, "lower_mark_eV": -4.8, "upper_mark_eV": -1.5}}, "shares_within_0.3_eV_of_the_valence_band_top_percent": {"Cr 3d": 52, "F 2p": 44, "Y 4d": 1, "the rest": 4}, "shares_within_0.3_eV_of_the_conduction_band_bottom_percent": {"Cr 3d": 68, "F 2p": 28, "Y 4d": 1, "the rest": 4}, "shares_of_the_highest_filled_state_percent": {"Cr 3d": 50, "F 2p": 47, "the rest": 3}, "shares_of_the_lowest_empty_state_percent": {"Cr 3d": 69, "F 2p": 26, "Y 4d": 1, "the rest": 4}, "other_spins_edge_below_the_valence_band_top_eV": 1.25, "other_spins_edge_above_the_conduction_band_bottom_eV": 1.51, "top_and_bottom_have_opposite_spins": false}, "ground_state": {"method": "r²SCAN+U", "program": "our DFT code", "energy_above_hull_meV_per_atom": 0, "magnetic_order": "ferromagnetic", "kind_of_order_is_decided_in_this_method": false}, "notes_on_the_results": {"notes": ["The remaining notes are on the crystal's structure and ground state.", "The magnetic order is undecided, since the lowest states are too close to rank with confidence.", "The gap depends on the order: in r²SCAN+U and on the same k-points, another state, with opposed spins and no net moment, has a gap that is 0.17 eV wider.", "The electrons with a U may settle in several states, and this is the lowest that a search found in this cell."]}, "run_times": {"this_property": ["Our DFT code, r²SCAN+U single point with density of states (36 atoms, 45 k-points, 420-point k-mesh for the density of states, spin-polarised): 5.3 min on 16 vCPUs (AMD EPYC)."]}}